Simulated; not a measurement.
{"formula": "Zr4IrSi", "space_group": "P4/mcc", "property": "Mössbauer parameters", "of": {"nucleus": "193Ir"}, "method": {"name": "r²SCAN", "program": "dft", "known_error": "These runs use's own PAW data, which differ from the ground state's."}, "notes": ["Spin–orbit coupling is left out, which can move the gradients at and beside Ir. In our tests it moved some heavy elements' by next to nothing, and Bi's in Bi₂Se₃ by over half."], "structure": {"cell": {"a": 6.57, "c": 5.533}, "sites": [["Zr", "8m", 0.1616, 0.3351, 0], ["Ir", "2a", 0, 0, 0.25], ["Si", "2c", 0.5, 0.5, 0.25]], "relaxed_in": "r²SCAN", "starting_structure": "a calculated one from the Alexandria database"}, "values": {"sites": {"Ir": {"isomer_shift_mm_per_s": 2.33, "quadrupole_splitting_mm_per_s": -4.52, "Vzz_1e21_V_per_m2": -29.3, "asymmetry": 0, "Vzz_axis": "along c (towards a neighbouring Ir)"}}}, "ground_state": {"method": "r²SCAN", "program": "dft", "energy_above_hull_meV_per_atom": 76, "magnetic_order": "none"}, "notes_on_the_results": {"notes": ["The parameters are for atoms at rest. Velocities are for the γ ray of 73 keV. The splitting has the sign of eQVzz, for the ground level's tabulated quadrupole moment Q of +751 mb (Stone, IAEA, INDC(NDS)-0833, 2021).", "By Löwdin's projections in the DFT code, Ir's d orbitals hold 8.00 electrons, and dxy + dx²−y² − (dxz + dyz)/2 − dz² is +0.07, with z along the axis of Vzz. These counts move charge from anions to cations, so they compare only between sites with like neighbours, and to about 0.03 electron. A positive imbalance makes Vzz more positive, but uneven p orbitals, which aren't counted, often outweigh it.", "The isomer shift is against Ir metal, from the density at the nucleus by a straight line that is fitted to the measured shifts of 7 sites. So few sites make the known error itself unsure, and five of them are complex ions, which we calculated in salts of our own choice."]}, "run_times": {"this_property": ["r²SCAN single point with electric field gradients (12 atoms, 768 k-points): 50 s on 4 vCPUs (Intel Xeon).", "r²SCAN single point with electric field gradients on a coarser k-mesh as a check (12 atoms, 360 k-points): 24 s on 4 vCPUs (Intel Xeon).", "r²SCAN single point (12 atoms, 360 k-points): 22 s on 4 vCPUs (AMD EPYC).", "Together these used 6.4 vCPU-minutes."]}}